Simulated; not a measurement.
{"formula": "Cu2Ti3Nb(PO4)6", "space_group": "R3", "property": "band gap", "method": {"name": "HSE06, without phonons or spin–orbit coupling", "program": "dft", "known_error": "In our tests on seven magnetic oxides of Ti or V, HSE06's gap was 0.9 to 2.2 eV wider than the measured one."}, "notes": ["HSE06 can hold up moments and open a false gap in a compound that is really a metal, as many with one d electron or a mixed valence are.", "Coordinates of k are in the reciprocal axes of the conventional cell.", "The remaining notes are on the crystal's structure and ground state.", "r²SCAN binds monovalent Cu in oxides too weakly against divalent Cu and the metal, by about 0.1 eV for each Cu atom in our test against measurement. So it makes Cu₂O unstable against CuO and Cu, though the real one is stable.", "r²SCAN+U can choose the wrong magnetic order, or give one to a crystal that really has none.", "A U can give moments to a compound with one d electron that really has none, as it does the metal SrVO₃, and VO₂, whose ions really pair."], "caution": "The crystal's structure or ground state is in some doubt; see the notes after the results.", "structure": {"cell": {"a": 8.651, "c": 21.001}, "sites": [["Cu", "3a", 0, 0, 0.0004], ["Cu", "3a", 0, 0, 0.4974], ["Ti", "3a", 0, 0, 0.14], ["Ti", "3a", 0, 0, 0.3578], ["Ti", "3a", 0, 0, 0.6382], ["Nb", "3a", 0, 0, 0.8565], ["P", "9b", 0.0021, 0.715, 0.248], ["P", "9b", 0.0387, 0.3725, 0.4123], ["O", "9b", 0.0083, 0.2017, 0.6863], ["O", "9b", -0.0096, 0.8107, 0.1887], ["O", "9b", 0.0249, 0.1887, 0.4174], ["O", "9b", 0.0223, 0.832, 0.9167], ["O", "9b", 0.1456, 0.4779, 0.4722], ["O", "9b", 0.1497, 0.6736, 0.9748], ["O", "9b", 0.1639, 0.4835, 0.7468], ["O", "9b", 0.1678, 0.6978, 0.2429]], "relaxed_in": "r²SCAN+U (U = 1.4 eV on Ti)", "starting_structure": "a calculated one from the Materials Project"}, "values": {"band_gap_eV": 1.17, "gap_type": "direct", "valence_top_at": "zone-boundary point k = (0, 0.5, 1)", "conduction_bottom_at": "zone-boundary point k = (0, 0.5, 1)", "least_direct_gap_eV": 1.17, "sizes_of_the_largest_moments_within_atomic_spheres_μB": {"Ti": 0.69}}, "ground_state": {"method": "r²SCAN+U", "program": "dft", "energy_above_hull_meV_per_atom": 57, "band_gap_eV": 0.51, "magnetic_order": "ferromagnetic", "kind_of_order_is_decided_in_this_method": false}, "notes_on_the_results": {"notes": ["Both edges belong to the majority spin.", "The valence bands are as high at the zone-boundary point k = (0, 0, 1.5), to within 0.01 eV.", "The remaining notes are on the crystal's structure and ground state.", "The magnetic order is undecided, since the lowest states are too close to rank with confidence. The spins lie 8.6 Å or more apart and hardly couple, so they would be paramagnetic at all but the lowest temperatures."]}, "run_times": {"this_property": ["HSE06 single point with band energies (36 atoms, 16 k-points, bands at 4 k-points, spin-polarised): 2.0 min on 16 vCPUs (AMD EPYC)."]}}